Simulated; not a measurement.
{"material": "amorphous SiO₂/largely crystalline HfO₂ with an oxide layer of U, at 10.9×10¹⁴ cations/cm²", "family": "thinner and thicker dipole layers between amorphous silica and largely crystalline hafnia", "design": {"dopant": "U", "codopant": null, "share": 50, "cations": 12}, "added_cations_1e14_per_cm2": {"U": 10.88}, "method": "Learned potentials made this structure. NEP89 quenched the two films, and PET-MAD relaxed them, and then, with every mass set to 25 u, melted the middle of the stack at 5000 K, held it at 3200 K for 4.5 ps, cooled it to 1400 K in 9 ps and then to 100 K, and relaxed it. r²SCAN at 500 eV (PAW, Γ point, dipole correction) then relaxed it for up to 12 steps, towards 0.12 eV/Å. Atoms tagged 0 stayed where the potentials put them, and those tagged 2 moved as one body. The undoped stacks' and crystalline oxides' values were calculated beforehand in the DFT code, with the same PAW files. A threshold shift is the vacuum step of a blank, which is the same stack with a layer of HfO₂, less this stack's. The blank's layer has as many cations as this one. What HSE06 adds to the blank is taken from a blank with eight. No cell was tested for whether bonds still join the silica to the hafnia.", "check_against_measurements": "At this dose the method failed its check. With La, Al and Y, mean shifts from the blank were 0.37 V off, where predicting no shift gives 0.29, though the three came out in the measured order. From the stack with no layer, which wasn't the check's zero, they were 0.20 V off. The measured values were interpolated or scaled from other doses, and the other elements and quantities are unchecked at this one. No measured shift was compared for U.", "limits": "There is no silicon channel, gate metal or fixed charge, and the layer was put at the interface by hand. The potentials have no explicit long-range electrostatics. PET-MAD's energies favour large dipoles more than r²SCAN's do, so it probably exaggerates differences between layers. The slab's free faces can set its gap. The melt's height is fixed by an assumed volume for each oxide, which the added thickness mostly repeats.", "note": "This is one small glass. Its step scatters from glass to glass by 0.6 to 1.2 V, depending on the layer, so only the mean of many is a prediction. A state's shares are as the DFT code divides it among the atoms, and another division would give other shares.", "zero_of_the_shifts": "The blank only adds HfO₂ to HfO₂, which should shift nothing, yet its vacuum step lies 0.41 ± 0.05 V from that of the stack with no layer, for an unknown cause. So the zero of these shifts is unsure by about that much, and those from the blank were mostly more negative than the measured ones. This layer's mean shift is negative from the blank and positive from the stack with no layer, so the calculation doesn't show which way it moves a threshold.", "threshold_shift_of_all_cells_V": {"mean": -0.301, "standard_error": 0.068, "cells": 117, "mean_from_the_stack_with_no_layer": 0.096}, "r2SCAN": {"vacuum_step_hafnia_less_silica_eV": -1.71, "slab_gap_eV": 1.711, "highest_filled_state_shares": {"O": 0.84, "Si": 0.02, "Hf": 0.0, "U": 0.14}, "lowest_empty_state_shares": {"O": 0.1, "Si": 0.0, "Hf": 0.01, "U": 0.89}, "threshold_shift_V": -0.045, "largest_force_left_eV_per_angstrom": 0.456, "dopants": {"U": {"effective_coordination_number": 4.3, "oxygen_bond_angstrom": 1.996, "share_of_its_oxygens_on_Si": 0.19, "share_of_its_oxygens_on_Hf": 0.48}}, "Si_O_Si_bridges": 43, "oxygens_on_one_Si": 10, "O_O_bonds": 0}, "structure_from_the_learned_potentials": {"cell_angstrom": [10.5, 10.5, 33.0], "elements": "O Si O Si O O O O O O Si O Si O O O O Si O Si O O O Si O O Si O O O O Si Si Si O O Si O Si O O O O O O O Si Si Si O Si O Si Si O Si O O O O Si O Si Si O O O O O O Si O O Hf O O Hf Hf Hf Hf O Hf O O Hf O Hf Hf Hf Hf O Hf O O O Hf O O Hf Hf O O O O O O O O O O O Hf Hf O O O O O Hf O Hf Hf O Hf Hf O O O Hf O O O O O O O Hf O O O O O O O O O O O U U O O U U O O O O O O U U O O U O O O O O O O O U O O O O O O O O O O O O U U U U O O", "tags": "011100111010010010100100011001100000111000110001110100000111101111111011211212222112122221111221122112222122121211212221211211122221121111121211111111111111111111111111111111111111111111111111", "positions_angstrom": [[3.092, 1.121, 7.777], [7.245, 6.925, 12.867], [5.276, 6.331, 9.925], [5.612, 7.846, 10.468], [2.183, 6.984, 5.986], [3.866, 6.94, 8.027], [1.573, 2.26, 9.682], [0.344, 6.024, 10.701], [4.305, 8.794, 10.386], [9.058, 6.115, 8.695], [3.538, 10.185, 10.723], [5.565, 9.463, 7.619], [1.804, 0.98, 8.743], [8.574, 1.553, 18.117], [3.583, 2.873, 5.963], [0.832, 9.074, 6.624], [9.577, 2.3, 10.423], [8.568, 6.41, 7.185], [2.19, 10.263, 9.775], [7.041, 9.083, 8.18], [3.903, 4.361, 8.26], [3.244, 8.694, 19.062], [1.005, 6.893, 8.298], [4.42, 4.039, 6.746], [9.868, 6.897, 6.295], [6.774, 5.379, 12.76], [8.408, 2.326, 14.234], [9.535, 0.22, 5.616], [8.294, 2.97, 8.246], [8.749, 7.22, 12.384], [3.314, 10.236, 12.32], [8.001, 0.454, 6.149], [0.483, 0.132, 6.351], [3.167, 1.306, 6.172], [6.786, 10.088, 5.411], [8.024, 4.979, 6.562], [1.635, 5.305, 11.384], [7.842, 3.02, 12.891], [6.948, 4.016, 11.976], [7.524, 7.674, 7.427], [7.779, 2.079, 5.97], [0.487, 0.898, 7.798], [6.827, 8.67, 9.716], [0.619, 6.453, 22.512], [7.997, 10.326, 7.678], [5.934, 3.531, 6.953], [3.774, 6.914, 6.382], [8.176, 2.8, 9.823], [0.597, 2.421, 10.954], [6.137, 7.708, 11.977], [7.532, 3.424, 6.894], [1.058, 8.408, 11.944], [3.947, 5.738, 9.133], [5.308, 9.598, 6.022], [4.627, 8.132, 5.67], [0.841, 7.464, 6.774], [4.285, 0.281, 5.604], [6.979, 1.716, 10.04], [5.86, 9.502, 13.898], [8.095, 3.223, 15.511], [5.672, 1.749, 11.006], [4.343, 5.45, 5.918], [10.315, 6.848, 9.431], [0.487, 0.932, 13.61], [7.769, 4.176, 10.58], [3.076, 8.113, 14.17], [1.091, 3.777, 11.637], [2.832, 5.488, 10.282], [9.806, 8.322, 9.878], [1.712, 0.873, 5.54], [6.916, 10.496, 13.233], [7.704, 0.864, 14.345], [3.669, 3.155, 25.582], [6.515, 8.368, 22.132], [2.111, 10.298, 21.979], [8.87, 8.402, 27.537], [3.574, 10.389, 23.467], [10.167, 3.15, 27.165], [2.255, 8.403, 26.064], [4.919, 3.151, 27.166], [6.39, 10.151, 25.774], [1.38, 8.405, 22.114], [7.684, 3.35, 19.712], [8.919, 6.65, 25.579], [6.341, 1.354, 22.428], [8.87, 1.404, 27.536], [10.166, 6.65, 27.164], [10.168, 10.15, 27.166], [7.504, 1.401, 26.061], [2.757, 5.909, 14.716], [2.57, 8.492, 23.902], [3.667, 3.177, 23.3], [5.648, 8.205, 20.246], [8.919, 10.15, 25.579], [3.621, 8.404, 27.54], [9.212, 6.684, 23.352], [10.285, 9.984, 13.752], [3.62, 4.908, 27.541], [2.254, 4.904, 26.065], [1.431, 1.646, 21.211], [4.922, 8.684, 16.141], [0.811, 4.901, 27.587], [3.62, 1.404, 27.539], [8.87, 4.903, 27.537], [1.142, 6.653, 25.776], [4.902, 1.598, 23.758], [8.92, 3.151, 25.578], [6.063, 8.4, 27.585], [2.455, 1.526, 23.954], [6.392, 3.15, 25.776], [10.268, 8.657, 23.313], [4.918, 10.15, 27.166], [1.103, 4.868, 21.226], [7.262, 5.766, 16.645], [6.062, 1.401, 27.587], [5.251, 10.047, 22.347], [1.141, 3.151, 25.777], [1.141, 10.153, 25.777], [7.505, 4.901, 26.061], [7.648, 1.324, 24.015], [2.254, 1.402, 26.065], [1.377, 4.573, 17.967], [8.124, 2.444, 21.9], [7.504, 8.402, 26.062], [9.044, 10.221, 23.535], [5.194, 4.668, 19.71], [5.95, 6.171, 21.755], [3.669, 10.152, 25.581], [4.918, 6.65, 27.165], [6.39, 6.651, 25.774], [3.67, 6.654, 25.581], [6.337, 1.11, 20.18], [10.155, 8.012, 17.88], [0.812, 8.401, 27.589], [1.909, 8.521, 16.669], [0.755, 3.234, 22.383], [9.338, 3.074, 23.319], [2.67, 0.603, 16.869], [10.228, 1.239, 23.398], [0.812, 1.4, 27.589], [1.704, 5.699, 16.374], [6.062, 4.9, 27.587], [8.354, 7.266, 21.615], [4.951, 4.761, 23.841], [2.428, 4.871, 24.042], [4.405, 1.036, 10.312], [7.784, 5.858, 19.459], [5.08, 6.687, 17.927], [9.368, 7.424, 19.523], [9.873, 8.995, 11.918], [1.093, 2.932, 16.753], [5.703, 3.234, 21.765], [1.601, 9.487, 18.137], [7.244, 4.725, 21.116], [0.21, 5.776, 19.562], [2.706, 5.858, 19.22], [8.165, 4.928, 23.874], [10.018, 0.893, 20.635], [4.094, 1.288, 18.955], [8.329, 9.113, 19.474], [7.901, 3.729, 17.523], [2.788, 2.288, 15.97], [4.639, 6.036, 15.13], [1.88, 0.939, 14.402], [8.247, 0.908, 19.94], [6.124, 3.128, 17.58], [3.142, 4.836, 21.786], [7.181, 7.343, 14.427], [2.97, 3.795, 14.794], [1.484, 0.42, 19.312], [3.36, 2.162, 21.455], [0.698, 1.15, 11.986], [9.661, 4.342, 17.673], [4.212, 6.983, 19.71], [5.986, 0.907, 12.317], [5.153, 7.795, 23.535], [8.064, 9.858, 12.203], [1.429, 3.315, 19.864], [3.142, 7.447, 21.579], [4.431, 1.041, 14.894], [2.073, 5.798, 12.847], [9.345, 4.74, 21.76], [3.295, 3.606, 17.801], [7.764, 8.312, 23.894], [5.534, 3.293, 11.544], [7.771, 10.184, 21.921], [3.8, 9.825, 14.365], [6.067, 7.167, 16.167], [3.872, 6.308, 23.349], [4.511, 2.923, 19.476], [10.016, 2.123, 14.116], [0.579, 8.504, 20.267]]}, "structure_after_r2SCAN": {"cell_angstrom": [10.5, 10.5, 33.0], "elements": "O Si O Si O O O O O O Si O Si O O O O Si O Si O O O Si O O Si O O O O Si Si Si O O Si O Si O O O O O O O Si Si Si O Si O Si Si O Si O O O O Si O Si Si O O O O O O Si O O Hf O O Hf Hf Hf Hf O Hf O O Hf O Hf Hf Hf Hf O Hf O O O Hf O O Hf Hf O O O O O O O O O O O Hf Hf O O O O O Hf O Hf Hf O Hf Hf O O O Hf O O O O O O O Hf O O O O O O O O O O O U U O O U U O O O O O O U U O O U O O O O O O O O U O O O O O O O O O O O O U U U U O O", "tags": "011100111010010010100100011001100000111000110001110100000111101111111011211212222112122221111221122112222122121211212221211211122221121111121211111111111111111111111111111111111111111111111111", "positions_angstrom": [[3.092, 1.121, 7.777], [7.221, 6.884, 12.86], [5.29, 6.32, 9.912], [5.607, 7.836, 10.46], [2.183, 6.984, 5.986], [3.866, 6.94, 8.027], [1.577, 2.24, 9.713], [0.347, 6.001, 10.694], [4.283, 8.768, 10.428], [9.058, 6.115, 8.695], [3.516, 10.164, 10.723], [5.565, 9.463, 7.619], [1.804, 0.98, 8.743], [8.332, 1.817, 17.934], [3.583, 2.873, 5.963], [0.832, 9.074, 6.624], [9.584, 2.367, 10.437], [8.568, 6.41, 7.185], [2.176, 10.247, 9.774], [7.041, 9.083, 8.18], [3.903, 4.361, 8.26], [3.15, 8.823, 19.108], [1.005, 6.893, 8.298], [4.42, 4.039, 6.746], [9.868, 6.897, 6.295], [6.751, 5.339, 12.774], [8.296, 2.322, 14.248], [9.535, 0.22, 5.616], [8.294, 2.97, 8.246], [8.747, 7.187, 12.416], [3.255, 10.234, 12.334], [8.001, 0.454, 6.149], [0.483, 0.132, 6.351], [3.167, 1.306, 6.172], [6.786, 10.088, 5.411], [8.024, 4.979, 6.562], [1.646, 5.322, 11.396], [7.802, 2.965, 12.855], [6.906, 3.985, 11.966], [7.524, 7.674, 7.427], [7.779, 2.079, 5.97], [0.487, 0.898, 7.798], [6.811, 8.676, 9.719], [0.557, 6.728, 22.485], [7.997, 10.326, 7.678], [5.934, 3.531, 6.953], [3.774, 6.914, 6.382], [8.168, 2.806, 9.823], [0.601, 2.451, 10.976], [6.132, 7.68, 11.97], [7.532, 3.424, 6.894], [1.023, 8.392, 11.972], [3.947, 5.738, 9.133], [5.308, 9.598, 6.022], [4.627, 8.132, 5.67], [0.841, 7.464, 6.774], [4.285, 0.281, 5.604], [6.994, 1.696, 10.069], [5.738, 9.491, 13.971], [7.94, 3.309, 15.459], [5.669, 1.708, 11.015], [4.343, 5.45, 5.918], [10.318, 6.836, 9.431], [0.438, 0.987, 13.666], [7.714, 4.175, 10.569], [2.902, 8.239, 14.241], [1.139, 3.789, 11.67], [2.852, 5.504, 10.309], [9.818, 8.305, 9.94], [1.712, 0.873, 5.54], [6.838, 10.46, 13.297], [7.576, 0.871, 14.42], [3.828, 3.561, 25.63], [6.594, 8.813, 22.046], [2.081, 10.607, 22.128], [9.028, 8.808, 27.584], [3.63, 10.779, 23.506], [10.325, 3.556, 27.213], [2.414, 8.809, 26.112], [5.077, 3.557, 27.214], [6.549, 10.557, 25.822], [1.453, 8.696, 22.248], [7.696, 3.621, 19.611], [9.077, 7.056, 25.627], [6.414, 1.704, 22.496], [9.028, 1.81, 27.584], [10.325, 7.056, 27.212], [10.326, 10.556, 27.213], [7.662, 1.807, 26.109], [2.68, 6.108, 14.734], [2.739, 8.832, 23.943], [3.799, 3.526, 23.326], [5.61, 8.578, 20.282], [9.077, 10.556, 25.627], [3.779, 8.81, 27.588], [9.231, 7.06, 23.378], [10.345, 9.988, 13.778], [3.779, 5.313, 27.589], [2.413, 5.31, 26.113], [1.252, 1.946, 21.428], [4.694, 8.891, 16.195], [0.969, 5.307, 27.635], [3.779, 1.81, 27.587], [9.029, 5.308, 27.585], [1.3, 7.059, 25.824], [5.012, 1.935, 23.852], [9.079, 3.557, 25.626], [6.222, 8.806, 27.633], [2.524, 1.933, 24.003], [6.55, 3.556, 25.824], [10.381, 8.974, 23.474], [5.076, 10.556, 27.214], [1.455, 5.298, 21.181], [7.152, 6.058, 16.694], [6.221, 1.806, 27.635], [5.3, 10.437, 22.367], [1.3, 3.557, 25.825], [1.3, 10.559, 25.824], [7.663, 5.307, 26.109], [7.878, 1.774, 24.026], [2.412, 1.808, 26.113], [1.268, 4.775, 17.988], [8.047, 2.938, 21.894], [7.662, 8.807, 26.11], [9.139, 10.549, 23.566], [5.263, 5.01, 19.736], [5.996, 6.592, 21.802], [3.828, 10.558, 25.629], [5.076, 7.056, 27.213], [6.549, 7.056, 25.822], [3.828, 7.06, 25.629], [6.307, 1.422, 20.233], [10.193, 8.433, 17.987], [0.971, 8.807, 27.637], [1.878, 8.99, 16.725], [0.64, 3.803, 22.401], [9.304, 3.509, 23.326], [2.717, 0.934, 17.008], [10.299, 1.533, 22.96], [0.971, 1.806, 27.637], [1.68, 5.922, 16.422], [6.221, 5.306, 27.635], [8.45, 7.819, 21.621], [5.199, 5.1, 23.873], [2.663, 5.324, 24.028], [4.403, 0.996, 10.318], [7.75, 6.23, 19.508], [5.037, 7.027, 17.998], [9.406, 7.796, 19.622], [9.84, 8.971, 11.971], [1.076, 3.15, 16.74], [5.562, 3.46, 21.758], [1.592, 9.867, 18.251], [7.191, 5.016, 21.033], [0.214, 6.113, 19.599], [2.697, 5.989, 19.354], [8.281, 5.294, 24.024], [9.989, 1.586, 20.252], [3.979, 1.643, 19.164], [8.333, 9.5, 19.489], [7.774, 3.986, 17.427], [2.815, 2.533, 15.996], [4.584, 6.282, 15.181], [1.82, 1.088, 14.502], [8.171, 1.291, 19.832], [6.002, 3.441, 17.573], [3.382, 5.003, 21.753], [7.12, 7.329, 14.412], [2.971, 3.997, 14.797], [1.608, 0.671, 19.556], [3.228, 2.43, 21.591], [0.658, 1.204, 12.049], [9.571, 4.566, 17.613], [4.23, 7.22, 19.781], [5.949, 0.844, 12.321], [5.33, 8.231, 23.567], [8.015, 9.794, 12.349], [1.491, 3.658, 19.937], [3.094, 7.581, 21.641], [4.358, 1.156, 14.854], [2.038, 5.874, 12.86], [9.007, 5.263, 21.82], [3.242, 3.838, 17.834], [7.869, 8.743, 23.913], [5.496, 3.248, 11.554], [7.852, 10.603, 21.953], [3.662, 9.957, 14.392], [5.967, 7.453, 16.135], [4.166, 6.686, 23.459], [4.296, 3.303, 19.668], [9.902, 2.105, 14.196], [0.567, 8.851, 20.422]]}, "run_times": ["melt and quench of 2 cells with the learned potential PET-MAD, 64 runs (192 atoms): 3,184 to 7,906 s each on 4 vCPUs (AMD EPYC, Intel Xeon).", "r²SCAN relaxation, 128 runs (192 atoms): 1,016 to 10,690 s each on 16 vCPUs (AMD EPYC, Intel Xeon).", "HSE06 single point, 4 runs (192 atoms): 844 to 1,442 s each on 16 vCPUs (AMD EPYC)."]}